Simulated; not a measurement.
{"formula": "CoIrBi6", "space_group": "C2/m", "property": "relaxed structure and formation energy", "method": {"name": "r²SCAN+rVV10", "program": "dft"}, "notes": ["A learned potential took the relaxation's first steps, and DFT finished it. No distortion of lower symmetry was looked for, except any that an order of spins or orbitals brings, so the crystal may be unstable against one.", "The hull is built from a list of measured and predicted phases of these elements, in the same method. Most of those were relaxed by a learned potential and then loosely by DFT, which in a few left the potential's cell as it was.", "In our tests the cohesive energies of 22 transition metals missed by 0.4 eV per atom on average, and a compound carries its elements' errors in proportion.", "Without spin–orbit coupling, which lowers free atoms of Tl, Pb, Bi and Po, the cohesive energy is too high.", "A label such as Bi1 counts that element's sites, in the structure's order.", "Our list of phases has no other structure of this formula, so none was compared.", "r²SCAN puts the magnetic metals Cr, Fe and Co too low in energy beside many of their compounds, so one that has been made can seem unstable, most of all where that element is among its competing phases. In our tests, the formation energies of CoSb, Co₂P, Zr₂Co, HfCo₂, FeGe, FeSi and Cr₃Si lay about 0.1 to 0.2 eV per atom above measured ones, but those of Pt's alloys with Cr or Fe (CrPt₃, FePt, FePt₃ and Fe₃Pt) lay about as far below."], "caution": "Some of these results are doubtful; see the notes after them.", "values": {"formation_energy_eV_per_atom": 0.039, "energy_above_hull_meV_per_atom": 65, "cohesive_energy_eV_per_atom": 3.44, "band_gap_eV": 0.0, "states_at_fermi_level_per_eV_per_atom": 0.04, "unenhanced_sommerfeld_coefficient_mJ_per_K2_per_mol_of_atoms": 0.11, "density_g_per_cm3": 11.45, "volume_Å3_per_atom": 27.27, "magnetic_order": "none", "formation_energy_with_spin_orbit_eV_per_atom": 0.099, "band_gap_with_spin_orbit_eV": 0.0, "states_at_fermi_level_with_spin_orbit_per_eV_per_atom": null, "dimensions_of_bonding": 3, "is_polar": false, "nearest_neighbours_Å": {"Co–Bi": 2.61, "Ir–Bi": 2.69}, "neighbours": {"Co": "6 Bi (2 at 2.61, 2 at 2.62 and 2 at 2.64 Å) [octahedron, angles 85 to 95°]", "Ir": "6 Bi (2 at 2.69, 2 at 2.71 and 2 at 2.72 Å) [octahedron, angles 84 to 96°]", "Bi1": "2 Ir at 2.69 Å (125° apart) and 2 Bi at 3.03 and 3.18 Å", "Bi2": "2 Co at 2.64 Å (130° apart) and 2 Bi at 3.03 and 3.18 Å", "Bi3": "1 Co at 2.62 Å, 1 Ir at 2.71 Å (Co–Bi–Ir 127°) and 2 Bi at 3.04 and 3.19 Å", "Bi4": "1 Co at 2.61 Å, 1 Ir at 2.72 Å and 2 Bi at 3.04 and 3.19 Å"}, "lowest_mixture_of_other_formulas": [{"formula": "IrBi3", "space_group": "Im-3", "share_of_atoms": 0.5, "formation_energy_eV_per_atom": -0.052, "structure_is_by_analogy": true}, {"formula": "Bi", "share_of_atoms": 0.375}, {"formula": "Co", "share_of_atoms": 0.125}], "energy_above_that_mixture_meV_per_atom": 65}, "structure": {"cell": {"a": 13.457, "b": 9.558, "c": 9.553, "beta": 134.74}, "sites": [["Co", "4e", 0.25, 0.25, 0], ["Ir", "4f", 0.25, 0.25, 0.5], ["Bi", "4i", 0.1555, 0, 0.3166], ["Bi", "4i", 0.1615, 0, 0.9897], ["Bi", "8j", 0.0062, 0.3332, 0.665], ["Bi", "8j", 0.1668, 0.3411, 0.1614]], "relaxed_in": "r²SCAN+rVV10", "before_relaxation": {"source": "a calculated one from the Alexandria database", "space_group": "C2/m", "cell": {"a": 13.645, "b": 9.68, "c": 9.679, "beta": 134.78}, "sites": [["Co", "4e", 0.25, 0.25, 0], ["Ir", "4f", 0.25, 0.25, 0.5], ["Bi", "4i", 0.1562, 0, 0.3161], ["Bi", "4i", 0.1629, 0, 0.9893], ["Bi", "8j", 0.0061, 0.3329, 0.6659], ["Bi", "8j", 0.1668, 0.34, 0.1611]]}}, "notes_on_the_results": {"notes": ["The values with spin–orbit coupling rest on a further run, with no atom moved. All the others leave it out. In our tests on four compounds of Pb, formation energies lay 0.12 eV per atom below measured enthalpies on average without the coupling, and 0.03 below with it. The states vary steeply with energy near the Fermi level, so their average can be far from the density at that level itself.", "The states at the Fermi level are averaged over about 0.1 eV. Its bands overlap so little that this average may be what gives it most of them, so they and the Sommerfeld coefficient are only rough.", "The formation energy is relative to ferromagnetic fcc Co (lower in r²SCAN+rVV10 than its usual form), fcc Ir and rhombohedral Bi.", "No lower state came from starting with parallel or opposed spins.", "It has no gap, as the valence and conduction bands overlap, by at least 0.13 eV.", "With spin–orbit coupling it has no gap, as the valence and conduction bands overlap by at least 0.10 eV. Without it there is none, as they overlap by at least 0.13 eV. The two overlaps come from different k-points, so a change in them needn't all be the coupling's.", "Its bands, in r²SCAN+rVV10, touch or overlap only slightly, and that functional can close a real gap."], "on_the_method": {"known_error": "On compounds with a large volume per atom in our tests, it missed measured formation enthalpies by 0.06 eV per atom and volumes by 1.7% on average. Its competing phases and elements may have used any of our builds. Put on one zero, their energies agreed within 0.13 meV per atom in nine of ten, but about one magnetic run in fifty ended in another state."}}, "run_times": {"relaxation_and_ground_state": ["The learned potential PET-OMat, first guess at the structure, which DFT may not use (16 atoms): 7 s on 4 vCPUs (AMD EPYC).", "r²SCAN+rVV10 single point, 12 runs: from 6 s (16 atoms, 96 k-points, light settings) to 62 s (32 atoms, 48 k-points, spin-polarised, light settings) on 16 vCPUs, summing to 5.3 min.", "r²SCAN+rVV10 relaxation (16 atoms, 105 k-points, 5 steps): 25 s on 16 vCPUs (Intel Xeon).", "r²SCAN+rVV10 single point with band energies, 3 runs (16 atoms, 105 k-points): from 15 s (bands at 60 k-points) to 59 s (bands at 171 k-points) on 16 vCPUs, summing to 90 s.", "r²SCAN+rVV10 single point with density of states (16 atoms, 45 k-points, 360-point k-mesh for the density of states): 13 s on 16 vCPUs (AMD EPYC).", "r²SCAN+rVV10+SOC single point with density of states (16 atoms, 45 k-points, 360-point k-mesh for the density of states): 51 s on 16 vCPUs (AMD EPYC).", "r²SCAN+rVV10+SOC single point with band energies (16 atoms, 45 k-points, bands at 14 k-points): 37 s on 16 vCPUs (Intel Xeon).", "Together these used 2.4 vCPU-hours."]}}